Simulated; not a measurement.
{"formula": "Zn2Fe3RhO8", "space_group": "R-3m", "property": "electronic permittivity and Born charges", "method": {"name": "HSE06 perturbation theory, with the ions held, on the structure from r²SCAN+U (U = 2.5 eV on Fe), in its magnetic order", "program": "dft", "known_error": "In our tests of HSE06 on 15 magnetic insulators, beside four in which it gave no value or didn't finish, the electronic permittivity was typically 6% from the measured one, and no crystal's mean error was much over 10%, except in two compounds of Eu, whose values were 20 and 51% too high."}, "notes": ["The indices and the reflectance, at normal incidence, hold well below the gap and above the vibrations, and the polarisability is by Clausius and Mossotti's relation. A single permittivity is a mean over directions, and the single index and the reflectance follow from the mean electronic permittivity. The principal indices are listed lowest first, and the birefringence is their spread.", "Tensors have x along a and y in the plane of a and b, and a Born tensor is that of the atom at its site's listed position, with a row for each direction of the field. An element's sites are numbered in the structure's order.", "The structure's stability wasn't tested in HSE06.", "The remaining notes are on the crystal's structure and ground state.", "In our tests on oxides, the gap in r²SCAN with a U missed measured ones by 0.5 eV on average, and was about as often too wide as too narrow.", "r²SCAN+U can choose the wrong magnetic order, or give one to a crystal that really has none."], "caution": "Some of these results are doubtful; see the notes after them.", "values": {"electronic_permittivity": 5.01, "refractive_index": 2.24, "principal_refractive_indices": [2.202, 2.202, 2.307], "birefringence": 0.105, "reflectance_below_the_gap": 0.146, "electronic_polarisability_Å3_per_formula_unit": 20.7, "electronic_permittivity_tensor": [[4.85, 0, 0], [0, 4.85, 0], [0, 0, 5.32]], "born_charges_e": [{"site": "Zn", "mean": 2.41, "tensor": [[2.48, 0, 0], [0, 2.48, 0], [0, 0, 2.27]]}, {"site": "Fe", "mean": 3.62, "tensor": [[2.61, 0, 0], [0, 4.73, -0.88], [0, -1.01, 3.51]]}, {"site": "Rh", "mean": 1.88, "tensor": [[1.54, 0, 0], [0, 1.54, 0], [0, 0, 2.57]]}, {"site": "O1", "mean": -2.29}, {"site": "O2", "mean": -2.16, "tensor": [[-2.21, 0.1, -0.1], [0.1, -2.1, 0.06], [-0.29, 0.17, -2.17]]}]}, "structure": {"cell": {"a": 5.986, "c": 14.63}, "sites": [["Zn", "6c", 0, 0, 0.373], ["Fe", "9d", 0.5, 0, 0.5], ["Rh", "3a", 0, 0, 0], ["O", "6c", 0, 0, 0.2395], ["O", "18h", 0.155, 0.845, 0.0874]], "relaxed_in": "r²SCAN+U (U = 2.5 eV on Fe)", "starting_structure": "a guess, made by putting other elements into another crystal's structure, and relaxing or resizing it with learned potentials"}, "ground_state": {"method": "r²SCAN+U", "program": "dft", "energy_above_hull_meV_per_atom": 0, "magnetic_order": "antiferromagnetic"}, "notes_on_the_results": {"notes": ["Where the gap without exact exchange is narrow or closed, as it is here, HSE06's electronic permittivity can be far off."]}, "run_times": {"this_property": ["HSE06 single point (28 atoms, 32 k-points, spin-polarised): 1.7 min on 16 vCPUs (AMD EPYC).", "HSE06 DFPT permittivity and Born charges with their ground state (28 atoms, 32 k-points, further k-points of its own for the field's response, spin-polarised): 11 min on 32 vCPUs (AMD EPYC).", "Together these used 6.6 vCPU-hours."]}}